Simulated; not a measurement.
{"formula": "NiV2Se4", "space_group": "C2/m", "property": "orbital make-up of the electronic states", "method": {"name": "r²SCAN, with Löwdin's projections of the states", "program": "our DFT code", "known_error": "In our tests on 61 crystals, our DFT code and VASP agreed within 0.05 eV on a centre and 1 point on a share nine times in ten, but another choice of orbitals often changes a share by 10 to 60% of itself, and typically moves a centre by 0.1 eV, or by 0.3 for an early metal's d and 0.7 for a metal's p."}, "notes": ["Our DFT code projects the states on free atoms' orbitals, made orthogonal by Löwdin's method, and our own script averages over energy, so counts and shares are approximate.", "A shell's centre is the mean energy of the middle 80% of its filled states, over all its element's atoms, and its marks are the means around their 10% and 90% points. Its count includes its share of the bonds, so a formally empty shell has one too.", "Energies are from the Fermi level, and states are counted down to −12 eV, or −17 for V 3d and Se 4p. A shell may have gaps between its marks, so its centre is a mean and needn't be a level. Weight in a distant band can pull a mark far out, and the centre too.", "Densities of states are of both spins, and are converged to about 5%, except beside narrow peaks and in dips. Those at the Fermi level are averaged over about 0.1 eV, so beside a steep edge they take in its tail.", "The rest of the states lies in shells that aren't named, such as most elements' outer s, or in no orbital, as between the atoms. Most metals' empty p shells aren't projected on, so their neighbours' counts and shares take in part of that weight.", "These states are calculated without spin–orbit coupling, which would split Se 4p.", "The remaining notes are on the crystal's structure and ground state.", "r²SCAN can give a metal moments that are too large, or that the real one lacks, and can choose the wrong order."], "caution": "The crystal's structure or ground state is in some doubt; see the notes after the results.", "values": {"filled_shells": {"Ni 3d": {"electrons_per_atom": 8.6, "centre_eV": -2.75, "lower_mark_eV": -4.6, "upper_mark_eV": -1.4}, "V 3d": {"electrons_per_atom": 3.8, "centre_eV": -1.93, "lower_mark_eV": -5.1, "upper_mark_eV": -0.4}, "Se 4p": {"electrons_per_atom": 4.6, "centre_eV": -3.51, "lower_mark_eV": -5.6, "upper_mark_eV": -1.4}}, "states_at_the_fermi_level_per_eV_per_atom": 0.079, "mean_states_per_eV_per_atom_in_ranges_from_the_fermi_level": {"−1.5 to 0 eV": 0.64, "−0.3 to 0 eV": 0.26, "0 to 0.3 eV": 0.14, "0 to 1.5 eV": 0.5}, "shares_at_the_fermi_level_percent": {"V 3d": 54, "Se 4p": 25, "Ni 3d": 18, "the rest": 3}, "states_at_the_fermi_level_per_eV_per_atom_of_its_element": {"Ni 3d": 0.099, "V 3d": 0.15, "Se 4p": 0.035}}, "structure": {"cell": {"a": 13.004, "b": 3.636, "c": 6.202, "beta": 116.37}, "sites": [["Ni", "2a", 0, 0, 0], ["V", "4i", 0.2585, 0, 0.2992], ["Se", "4i", 0.112, 0, 0.4474], ["Se", "4i", 0.3647, 0, 0.0211]], "relaxed_in": "r²SCAN", "starting_structure": "a measured one from the Crystallography Open Database"}, "ground_state": {"method": "r²SCAN", "program": "our DFT code", "energy_above_hull_meV_per_atom": 15, "magnetic_order": "antiferromagnetic"}, "notes_on_the_results": {"notes": ["Within 1.5 eV of the Fermi level the density of states, per eV and atom and averaged over about 0.1 eV, is highest (1.03) at −0.45 eV. Within 1.5 eV of the Fermi level it is lowest (0.076) at +0.05 eV.", "The remaining notes are on the crystal's structure and ground state.", "Its volume ends 8% larger than in the measured structure from which it began, which is beyond the usual error.", "Learned potentials relaxed some other structures of this formula and put them higher, and DFT didn't calculate them, so one may still be lower.", "In its magnetic order, a distortion shifts atoms by up to 0.02 Å, which is averaged out in the structure that is given.", "The ground state's bands, in r²SCAN, touch or overlap only slightly, and that functional can close a real gap."]}, "run_times": {"this_property": ["Our DFT code, r²SCAN single point with density of states (14 atoms, 180 k-points, 1,188-point k-mesh for the density of states, spin-polarised): 5.7 min on 16 vCPUs (AMD EPYC)."]}}